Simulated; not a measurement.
{"step": "CH3C(CH)O* → CH3CO* + CH*", "face": "Pt(111)", "about": "Part of a network of reactions for the thermal atomic layer deposition of Pt on itself. The slab was cut from the crystal at rev-vdW-DF2's lattice (a = 3.954 Å), and is 6.8 Å thick, with its lowest 50% of atoms held. In rev-vdW-DF2's tests of this slab with Cl, CO and an adatom, a finer k-mesh than the energies' moved an energy of adsorption by up to 0.02 eV (1.5%), a wider cell (where the site was the same) by 0.03 eV (1.7%), and more held layers by 0.04 eV (2.7%), where the percentages are of those energies' mean size.", "method": "Plane-wave PAW DFT in our DFT code. rev-vdW-DF2 made the structures and vibrations, from starts that learned potentials proposed, and r²SCAN+rVV10, optB88-vdW and RPBE are single points on those structures. optB88-vdW is close kin to rev-vdW-DF2, so their agreement shows little, and RPBE has no dispersion, so it binds large fragments too weakly. A star marks what is adsorbed. Each fragment is alone in its cell on a clean face, where a film that grows is crowded and rough. Energies are electronic, with no zero-point energy unless they say so. The slab is Pt76, with its lowest 38 atoms held, in a cell of 1.29 nm² by 25 Å, with a dipole correction. Its k-mesh is 2×2 shifted for structures and 3×3 shifted for energies, which are extrapolated from a Gaussian smearing of 0.2 eV. Each energy had a search for lower electronic states. rev-vdW-DF2's also tested for a magnet, and the other methods have spin only where it found one. Wavenumbers are with the slab held still, so by the reduced mass the stretch of a bond to one of its atoms is too low, by up to about half where that atom is much the lighter. Reactants and products are each at their lowest found, and apart, from runs that aren't among those timed here. Atoms count as bonded within 1.22 times the sum of their covalent radii plus 0.1 Å, and hollows of different stacking aren't told apart.", "search": "The learned potential PET-MAD began 18 scans and 40 guesses with the bonds half made, and refined the lowest, which it also tried at 24 other places. Another learned potential climbed from 32 copies of the lowest tops. DFT tried 2 of the lowest paths, and a lower one may exist. Moves between sites and conformers are taken to be faster than the step. One calculator jumped between all these structures, which is the likely cause of any warning on its trajectory's energy.", "known_errors": ["Against 15 barriers of small molecules on Ru, Rh, Ir and NiAl, derived from measurements (three are those of functionals that match molecular beams, one of them RPBE), the mean absolute error was 0.41 eV (46% of the mean size) in rev-vdW-DF2, 0.50 (55%) in r²SCAN+rVV10, 0.35 (39%) in optB88-vdW and 0.16 (18%) in RPBE. On average rev-vdW-DF2 put the 7 from the gas 0.56 eV (77%) too low, the 5 splittings on the surface 0.29 eV (31%) too low and the 3 recombinations 0.28 eV (22%) too high. In rev-vdW-DF2, 29 differences between them of over 0.2 eV (0.87 on average) were 58% off, and 86% had the right sign. So rev-vdW-DF2 missed our pass mark (0.2 eV and 25%, with differences under 50% off and 85% right in sign). RPBE met it. Trends between faces are barely tested. No measured case had a halogen, a precursor or a large ligand, or was on Mo or a silicide.", "A random 162 steps were searched again on PET-MAD alone, about three times as hard and from another seed. In rev-vdW-DF2 its top was over 0.1 eV lower (about 14% of a typical barrier) in 24, and that much higher in 11. Only 10 of the lower ones were converged saddles that lead to the products, and those were at most 0.5 eV lower.", "As a test of the program alone, VASP made r²SCAN+rVV10 single points on the same structures for 1099 steps of smaller fragments without spin. Its barriers differed from our DFT code's by a mean 0.004 eV (0.6% of their mean size), and by at most 0.03."], "outcome": "The top is a saddle that was converged on DFT's forces, with a negative curvature along its mode. DFT relaxations from its two sides gave the structures before and after it. Those could stop at 0.05 eV/Å, so either may be a shelf and no true minimum.", "top_above_the_reactants_eV": {"rev-vdW-DF2": 0.81, "r²SCAN+rVV10": 0.77, "optB88-vdW": 0.9, "RPBE": 1.0, "range": "0.23 eV, 26% of their mean size (0.13 eV without RPBE)"}, "reaction_energy_eV": {"rev-vdW-DF2": -0.58, "r²SCAN+rVV10": -0.71, "optB88-vdW": -0.54, "RPBE": -0.52, "range": "0.19 eV, 32% of their mean size (0.17 eV without RPBE)", "signs": "agree"}, "rates": {"about": "By transition-state theory, at kT/h over the highest in free energy of the top and the two sides, with no tunnelling, diffusion or count of equivalent paths. Where two fragments meet, a constant is per site, and is to be multiplied by both coverages. The adsorbate's atoms vibrate harmonically on a rigid slab, with imaginary modes and those under 50 cm⁻¹ raised to that, which understates the entropy of what is loosely bound.", "°C": [200, 300, 400], "forward": {"rev-vdW-DF2_zero_point_change_to_the_top_eV": -0.1, "rev-vdW-DF2_prefactor_over_the_top_at_300_°C_per_s": "2.6e+12", "log10_rate_constant_per_s": {"rev-vdW-DF2": [4.8, 6.2, 7.1], "r²SCAN+rVV10": [5.2, 6.5, 7.4], "optB88-vdW": [3.8, 5.4, 6.5], "RPBE": [2.8, 4.5, 5.7], "range": [2.4, 2.0, 1.7], "range_without_RPBE": [1.4, 1.1, 0.9]}}, "backward": {"rev-vdW-DF2_zero_point_change_to_the_top_eV": -0.03, "rev-vdW-DF2_prefactor_over_the_top_at_300_°C_per_s": "1.6e+12", "log10_rate_constant_per_s": {"rev-vdW-DF2": [-2.3, 0.3, 2.1], "r²SCAN+rVV10": [-3.3, -0.6, 1.3], "optB88-vdW": [-2.9, -0.2, 1.6], "RPBE": [-3.7, -0.9, 1.1], "range": [1.4, 1.2, 1.0], "range_without_RPBE": [1.0, 0.9, 0.8]}}}, "in_rev-vdW-DF2": {"apart": {"CH3C(CH)O*": "C to 2 Pt; O to 1 Pt", "CH3CO*": "C to 1 Pt; O to 1 Pt", "CH*": "C to 3 Pt"}, "along_the_path": {"before": {"eV_against_the_top_on_the_structures_mesh": -0.79, "parting_C1–C3_Å": 1.46, "bonded": "C to 2 Pt; O to 1 Pt"}, "top": {"eV_against_the_top_on_the_structures_mesh": 0.0, "parting_C1–C3_Å": 1.8, "bonded": "C to 3 Pt; C to 1 Pt; O to 1 Pt"}, "after": {"eV_against_the_top_on_the_structures_mesh": -1.32, "parting_C1–C3_Å": 3.96, "bonded": "C to 3 Pt; C to 1 Pt; O to 1 Pt"}}, "at_the_top": {"bonds_to_the_slab_Å": {"C1–Pt(s)": [1.99, 2.11, 2.15], "C3–Pt(s)": [2.07], "O8–Pt(s)": [2.16]}, "own_bonds_Å": {"C1–H2": 1.11, "C1–C3": 1.8, "C3–C4": 1.5, "C4–H5": 1.1, "C4–H6": 1.1, "C4–H7": 1.1, "C3–O8": 1.27}, "bader_charge_e": -0.29, "bader_charges_e": {"C1": -0.31, "H2": 0.12, "C3": 0.74, "C4": 0.03, "H5": 0.06, "H6": 0.04, "H7": 0.04, "O8": -1.0}, "work_function_eV": {"clean": 5.95, "with_it": 5.31}, "d_band_centre_of_the_bonded_atoms_when_clean_eV": -2.18, "largest_move_of_a_slab_atom_Å": 0.21, "wavenumbers_cm-1": "529i 130 138 189 192 283 318 401 496 551 584 668 884 949 994 1048 1335 1353 1411 1415 2922 2940 3006 3044", "structure_Å": "C1 0.00 0.00 1.26; H2 -0.15 0.51 2.23; C3 -0.03 -1.64 2.01; C4 -0.94 -1.74 3.20; H5 -1.31 -2.78 3.26; H6 -0.38 -1.52 4.12; H7 -1.80 -1.07 3.11; O8 1.09 -2.24 2.05; Pt(s) -0.87 -1.59 0.11; Pt(s) -1.14 1.33 0.09; Pt(s) 1.56 0.28 0.05; Pt(s) 1.81 -2.57 0.04"}}, "run_times": ["a search for a fragment's poses with the learned potential PET-MAD (84 atoms): 659 s on 16 vCPUs (Intel Xeon).", "a search for a step's saddles with the learned potential PET-MAD (84 atoms): 1,124 s on 16 vCPUs (AMD EPYC).", "rev-vdW-DF2 search for a saddle and its ends in our DFT code, with the learned potential PET-MAD choosing the steps (84 atoms): 1,854 s on 16 vCPUs (AMD EPYC).", "rev-vdW-DF2 relaxation of a slab in our DFT code (76 atoms): 85 s on 16 vCPUs (Intel Xeon).", "rev-vdW-DF2 single point on a slab in our DFT code, with a search for lower electronic states, 3 runs (76 to 84 atoms): 26 to 837 s each on 16 vCPUs (AMD EPYC, Intel Xeon).", "r²SCAN+rVV10 single point on a slab in our DFT code, with a search for lower electronic states, 2 runs (76 to 84 atoms): 201 to 622 s each on 16 vCPUs (AMD EPYC, Intel Xeon).", "optB88-vdW single point on a slab in our DFT code, with a search for lower electronic states, 2 runs (76 to 84 atoms): 106 to 169 s each on 16 vCPUs (AMD EPYC, Intel Xeon).", "RPBE single point on a slab in our DFT code, with a search for lower electronic states, 2 runs (76 to 84 atoms): 88 to 96 s each on 16 vCPUs (AMD EPYC, Intel Xeon).", "searches for saddles and their ends with a learned potential, and not DFT (84 atoms): 29 s on one shared H100.", "rev-vdW-DF2 force constants of an adsorbate by finite differences in our DFT code, 2 runs (84 atoms): 606 to 820 s each on 16 vCPUs (AMD EPYC)."]}